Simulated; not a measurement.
{"formula": "MnZrO4", "space_group": "P2/c", "property": "band gap and magnetic moments under pressure", "method": {"name": "r²SCAN+U (U = 1.7 eV on Mn), from cells of slightly less and more volume with the shape and atoms relaxed, at 0 K", "program": "dft", "known_error": "In our tests of r²SCAN on nine mostly stiff crystals without moments, the gap's dE/d ln V was on average 1.0 eV from the measured one and its dE/dP 7 meV per GPa, though a soft crystal's error per GPa can be many times that, and those tests say nothing of a magnet's slopes."}, "notes": ["The remaining notes are on the crystal's structure and ground state.", "In our tests on oxides, the gap in r²SCAN with a U missed measured ones by 0.5 eV on average, and was about as often too wide as too narrow.", "r²SCAN+U can choose the wrong magnetic order, or give one to a crystal that really has none."], "structure": {"cell": {"a": 4.779, "b": 5.204, "c": 5.04, "beta": 98.84}, "sites": [["Mn", "2e", 0, 0.1634, 0.25], ["Zr", "2f", 0.5, 0.719, 0.25], ["O", "4g", 0.2313, 0.0794, 0.9832], ["O", "4g", 0.2571, 0.4055, 0.402]], "relaxed_in": "r²SCAN+U (U = 1.7 eV on Mn)", "starting_structure": "a calculated one from the Alexandria database"}, "values": {"gap_slope_with_pressure_meV_per_GPa": 6.0, "gap_slope_with_log_volume_eV": -1.11, "least_direct_gap_slope_with_log_volume_eV": -2.13, "log_moment_slope_with_log_volume": 0.38, "hydrostatic_bulk_modulus_GPa": 184}, "ground_state": {"method": "r²SCAN+U", "program": "dft", "energy_above_hull_meV_per_atom": 44, "band_gap_eV": 1.92, "magnetic_order": "antiferromagnetic"}, "notes_on_the_results": {"notes": ["With 2% less and more volume (steps of 0.02 in ln V), and the shape and atoms relaxed, in the same magnetic order, the pressure changes by +4.00 and −3.38 GPa, which is a bulk modulus of 184 GPa. Each 1% of volume changes a by 0.18%, b by 0.59% and c by 0.17%, and the angles too.", "The r²SCAN+U gap changes by +24 meV when squeezed and by −20 meV when stretched, so dE/d ln V is −1.11 eV and dE/dP is 6.0 meV per GPa.", "The least direct gap changes by +45 meV when squeezed and by −40 meV when stretched, so its dE/d ln V is −2.13 eV and its dE/dP is 11.6 meV per GPa.", "The integral of the spin density's size, which is 0.55 μB per atom, changes by −0.76% when squeezed and by +0.76% when stretched, so d ln m/d ln V is 0.38."]}, "run_times": {"this_property": ["r²SCAN+U relaxation in a fixed cell, 7 runs (24 atoms, 168 k-points, spin-polarised): from 29 s (2 steps) to 75 s (6 steps) on 16 vCPUs (AMD EPYC), summing to 6.8 min.", "r²SCAN+U single point with band energies, 3 runs (24 atoms, 168 k-points, bands at 63 k-points, spin-polarised): 27 to 32 s each on 16 vCPUs (AMD EPYC), summing to 89 s.", "Together these used 2.2 vCPU-hours."]}}